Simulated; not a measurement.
{"formula": "FeCuZn6", "space_group": "P4/mmm", "property": "Bader charges", "method": {"name": "r²SCAN, with Bader's analysis of the density", "program": "our DFT code", "known_error": "In our tests on over 100 crystals, our DFT code's and VASP's mean charges of an element differed by 0.01 e in the median, and by about 0.3 e at most, in perchlorates, where our DFT code's match a calculation with all the electrons."}, "notes": ["A Bader charge is not an oxidation state: in a salt it's usually smaller, and in an alloy it also counts how the atoms share the space.", "Our own script averages the atoms' charges, and gives any maximum of the density on a bond between two like atoms of a non-metal or metalloid to those atoms.", "Electrons between the atoms, as in an electride, count as an atom's unless the density has a maximum there.", "The remaining notes are on the crystal's structure and ground state.", "r²SCAN puts the magnetic metals Cr, Fe and Co too low in energy beside many of their compounds, so one that has been made can seem unstable, most of all where that element is among its competing phases.", "r²SCAN can give a metal moments that are too large, or that the real one lacks, and can choose the wrong order."], "structure": {"cell": {"a": 3.752, "c": 7.461}, "sites": [["Fe", "1a", 0, 0, 0], ["Cu", "1b", 0, 0, 0.5], ["Zn", "1c", 0.5, 0.5, 0], ["Zn", "1d", 0.5, 0.5, 0.5], ["Zn", "4i", 0, 0.5, 0.2506]], "relaxed_in": "r²SCAN", "starting_structure": "a calculated one from the Alexandria database"}, "values": {"mean_charges_e": {"Fe": 0.1, "Cu": -0.16, "Zn": 0.01}, "mean_basin_volumes_Å3": {"Fe": 12.9, "Cu": 13.1, "Zn": 13.2}}, "ground_state": {"method": "r²SCAN", "program": "our DFT code", "energy_above_hull_meV_per_atom": 32, "magnetic_order": "antiferromagnetic"}, "run_times": {"this_property": ["Our DFT code, r²SCAN single point with Bader charges (16 atoms, 484 k-points, spin-polarised): 31 s on 16 vCPUs (AMD EPYC)."]}}